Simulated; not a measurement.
{"formula": "CoRh2Pd", "space_group": "R3m", "property": "orbital make-up of the electronic states", "method": {"name": "r²SCAN, with Löwdin's projections of the states", "program": "our DFT code", "known_error": "In our tests on 61 crystals, our DFT code and VASP agreed within 0.05 eV on a centre and 1 point on a share nine times in ten, but another choice of orbitals often changes a share by 10 to 60% of itself, and typically moves a centre by 0.1 eV, or by 0.3 for an early metal's d and 0.7 for a metal's p."}, "notes": ["Our DFT code projects the states on free atoms' orbitals, made orthogonal by Löwdin's method, and our own script averages over energy, so counts and shares are approximate.", "A shell's centre is the mean energy of the middle 80% of its filled states, over all its element's atoms, and its marks are the means around their 10% and 90% points. Its count includes its share of the bonds, so a formally empty shell has one too.", "Energies are from the Fermi level, and states are counted down to −12 eV. A shell may have gaps between its marks, so its centre is a mean and needn't be a level. Weight in a distant band can pull a mark far out, and the centre too.", "Densities of states are of both spins, and are converged to about 5%, except beside narrow peaks and in dips. Those at the Fermi level are averaged over about 0.1 eV, so beside a steep edge they take in its tail.", "The rest of the states lies in shells that aren't named, such as most elements' outer s, or in no orbital, as between the atoms. Most metals' empty p shells aren't projected on, so their neighbours' counts and shares take in part of that weight.", "The remaining notes are on the crystal's structure and ground state.", "r²SCAN puts the magnetic metals Cr, Fe and Co too low in energy beside many of their compounds, so one that has been made can seem unstable, most of all where that element is among its competing phases.", "r²SCAN can give a metal moments that are too large, or that the real one lacks, and can choose the wrong order."], "caution": "The crystal's structure or ground state is in some doubt; see the notes after the results.", "structure": {"cell": {"a": 2.682, "c": 26.004}, "sites": [["Co", "3a", 0, 0, 0], ["Rh", "3a", 0, 0, 0.2559], ["Rh", "3a", 0, 0, 0.4109], ["Pd", "3a", 0, 0, 0.8335]], "relaxed_in": "r²SCAN", "starting_structure": "a calculated one from the Alexandria database"}, "values": {"filled_shells": {"Co 3d": {"electrons_per_atom": 7.6, "centre_eV": -2.87, "lower_mark_eV": -5.0, "upper_mark_eV": -0.7}, "Rh 4d": {"electrons_per_atom": 8.2, "centre_eV": -2.81, "lower_mark_eV": -5.2, "upper_mark_eV": -0.6}, "Pd 4d": {"electrons_per_atom": 9.3, "centre_eV": -2.92, "lower_mark_eV": -5.1, "upper_mark_eV": -0.7}}, "states_at_the_fermi_level_per_eV_per_atom": 0.96, "mean_states_per_eV_per_atom_in_ranges_from_the_fermi_level": {"−1.5 to 0 eV": 1.55, "−0.3 to 0 eV": 1.21, "0 to 0.3 eV": 0.84, "0 to 1.5 eV": 0.92}, "shares_at_the_fermi_level_percent": {"Rh 4d": 49, "Pd 4d": 29, "Co 3d": 14, "the rest": 8}, "states_at_the_fermi_level_per_eV_per_atom_of_its_element": {"Co 3d": 0.53, "Rh 4d": 0.95, "Pd 4d": 1.11}}, "ground_state": {"method": "r²SCAN", "program": "our DFT code", "energy_above_hull_meV_per_atom": 42, "magnetic_order": "antiferromagnetic", "kind_of_order_is_decided_in_this_method": false}, "notes_on_the_results": {"notes": ["Within 1.5 eV of the Fermi level the density of states, per eV and atom and averaged over about 0.1 eV, is highest (1.99) at −1.35 eV. Within 1.5 eV of the Fermi level it is lowest (0.37) at the upper end of that range.", "The remaining notes are on the crystal's structure and ground state.", "The magnetic order is undecided, since the lowest states are too close to rank with confidence."]}, "run_times": {"this_property": ["Our DFT code, r²SCAN single point with density of states, 2 runs (8 atoms, 28×28×28 k-mesh for the density of states, spin-polarised): 3.8 min (15×15×15 k-mesh) and 7.3 min (23×23×23 k-mesh) on 16 vCPUs (AMD EPYC)."]}}